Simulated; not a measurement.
{"formula": "Ti3AuC2", "space_group": "P6_3/mmc", "property": "orbital make-up of the electronic states", "method": {"name": "r²SCAN, with Löwdin's projections of the states", "program": "our DFT code", "known_error": "In our tests on 61 crystals, our DFT code and VASP agreed within 0.05 eV on a centre and 1 point on a share nine times in ten, but another choice of orbitals often changes a share by 10 to 60% of itself, and typically moves a centre by 0.1 eV, or by 0.3 for an early metal's d and 0.7 for a metal's p."}, "notes": ["Our DFT code projects the states on free atoms' orbitals, made orthogonal by Löwdin's method, and our own script averages over energy, so counts and shares are approximate.", "A shell's centre is the mean energy of the middle 80% of its filled states, over all its element's atoms, and its marks are the means around their 10% and 90% points. Its count includes its share of the bonds, so a formally empty shell has one too.", "Energies are from the Fermi level, and states are counted down to −12 eV, or −17 for Ti 3d and C 2p. A shell may have gaps between its marks, so its centre is a mean and needn't be a level. Weight in a distant band can pull a mark far out, and the centre too.", "Densities of states are of both spins, and are converged to about 5%, except beside narrow peaks and in dips. Those at the Fermi level are averaged over about 0.1 eV, so beside a steep edge they take in its tail.", "The rest of the states lies in shells that aren't named, such as most elements' outer s, or in no orbital, as between the atoms. Most metals' empty p shells aren't projected on, so their neighbours' counts and shares take in part of that weight.", "These states are calculated without spin–orbit coupling, which would split Au 5d."], "structure": {"cell": {"a": 3.075, "c": 18.541}, "sites": [["Ti", "2a", 0, 0, 0], ["Ti", "4f", "1/3", "2/3", 0.1284], ["Au", "2b", 0, 0, 0.25], ["C", "4f", "1/3", "2/3", 0.5699]], "relaxed_in": "r²SCAN", "starting_structure": "a calculated one from the Open Quantum Materials Database"}, "values": {"filled_shells": {"Ti 3d": {"electrons_per_atom": 2.8, "centre_eV": -2.71, "lower_mark_eV": null, "upper_mark_eV": -0.3}, "Au 5d": {"electrons_per_atom": 9.6, "centre_eV": -4.74, "lower_mark_eV": -5.8, "upper_mark_eV": -3.2}, "C 2p": {"electrons_per_atom": 3.4, "centre_eV": -3.35, "lower_mark_eV": -5.0, "upper_mark_eV": -2.2}}, "states_at_the_fermi_level_per_eV_per_atom": 0.56, "mean_states_per_eV_per_atom_in_ranges_from_the_fermi_level": {"−1.5 to 0 eV": 0.4, "−0.3 to 0 eV": 0.63, "0 to 0.3 eV": 0.48, "0 to 1.5 eV": 0.51}, "shares_at_the_fermi_level_percent": {"Ti 3d": 74, "C 2p": 6, "Au 5d": 3, "the rest": 17}, "states_at_the_fermi_level_per_eV_per_atom_of_its_element": {"Ti 3d": 0.84, "Au 5d": 0.095, "C 2p": 0.093}}, "ground_state": {"method": "r²SCAN", "program": "our DFT code", "energy_above_hull_meV_per_atom": 2, "magnetic_order": "none"}, "notes_on_the_results": {"notes": ["Part of Ti 3d lies far down, among the s bands, which pull its lower mark down to −7.2 eV, so that isn't given as a value.", "Within 1.5 eV of the Fermi level the density of states, per eV and atom and averaged over about 0.1 eV, is highest (1.01) at +1.45 eV. Within 1.5 eV of the Fermi level it is lowest (0.12) at the lower end of that range."]}, "run_times": {"this_property": ["Our DFT code, r²SCAN single point with density of states (12 atoms, 507 k-points, 2,500-point k-mesh for the density of states): 16 s on 16 vCPUs (AMD EPYC)."]}}